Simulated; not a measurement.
{"formula": "Sn3GeS4", "space_group": "Pm", "property": "infrared spectrum", "method": {"name": "r²SCAN+rVV10, from the harmonic vibrations at Γ and the Born charges, with the response to a field in r²SCAN", "program": "dft", "known_error": "In our tests of r²SCAN on 200 measured infrared and Raman lines of 41 crystals, half of the frequencies were within 1.6% and nine in ten within 7%, soft ones worst, but no intensity was compared with a measurement."}, "notes": ["By symmetry, the optical modes are 14A′ + 7A″, seen in both Raman and infrared spectra.", "Only a few kinds of bond are examined in naming a mode's motion, so it may also stretch others.", "The lines are at their harmonic, transverse frequencies. Stability away from Γ wasn't calculated. Intensities are areas, averaged over directions and for a mole of the formula as it's written. A relative one has the largest as 100. Brackets give the direction of the field that is absorbed. Only the main shares of the kinetic energy are given.", "The values leave out spin–orbit coupling."], "caution": "The crystal's structure or ground state is in some doubt; see the notes after the results.", "values": {"infrared_active_lines": 21, "strongest_line_cm-1": 173, "its_intensity_km_per_mol": 1779, "total_intensity_km_per_mol": 5518, "highest_polar_longitudinal_frequency_cm-1": 314, "lines": [{"frequency_cm-1": 43, "symmetry": "A′ (⊥ b)", "relative_intensity": 0, "raman_active": true, "kinetic_energy": "Sn 73%, S 16%"}, {"frequency_cm-1": 49, "symmetry": "A″ (∥ b)", "relative_intensity": 0, "raman_active": true, "kinetic_energy": "Sn 70%, S 17%"}, {"frequency_cm-1": 60, "symmetry": "A′ (⊥ b)", "relative_intensity": 0, "raman_active": true, "kinetic_energy": "Sn 60%, S 20%, Ge 20%"}, {"frequency_cm-1": 65, "symmetry": "A″ (∥ b)", "relative_intensity": 0, "raman_active": true, "kinetic_energy": "Sn 85%"}, {"frequency_cm-1": 78, "symmetry": "A″ (∥ b)", "relative_intensity": 0, "raman_active": true, "kinetic_energy": "Ge 49%, Sn 44%"}, {"frequency_cm-1": 80, "symmetry": "A′ (⊥ b)", "relative_intensity": 0, "raman_active": true, "kinetic_energy": "Sn 80%"}, {"frequency_cm-1": 94, "symmetry": "A′ (⊥ b)", "relative_intensity": 3, "raman_active": true, "kinetic_energy": "Sn 84%, S 15%"}, {"frequency_cm-1": 105, "symmetry": "A′ (⊥ b)", "relative_intensity": 0, "raman_active": true, "kinetic_energy": "Sn 42%, Ge 41%, S 17%"}, {"frequency_cm-1": 106, "symmetry": "A′ (⊥ b)", "relative_intensity": 5, "raman_active": true, "kinetic_energy": "Sn 42%, Ge 36%, S 21%"}, {"frequency_cm-1": 173, "symmetry": "A″ (∥ b)", "relative_intensity": 100, "raman_active": true, "kinetic_energy": "S 75%, Ge 16%", "motion": "stretches Ge–S"}, {"frequency_cm-1": 188, "symmetry": "A″ (∥ b)", "relative_intensity": 11, "raman_active": true, "kinetic_energy": "S 83%"}, {"frequency_cm-1": 191, "symmetry": "A′ (⊥ b)", "relative_intensity": 72, "raman_active": true, "kinetic_energy": "S 81%, Sn 17%"}, {"frequency_cm-1": 203, "symmetry": "A′ (⊥ b)", "relative_intensity": 31, "raman_active": true, "kinetic_energy": "S 72%, Sn 25%"}, {"frequency_cm-1": 213, "symmetry": "A″ (∥ b)", "relative_intensity": 3, "raman_active": true, "kinetic_energy": "S 92%"}, {"frequency_cm-1": 221, "symmetry": "A′ (⊥ b)", "relative_intensity": 10, "raman_active": true, "kinetic_energy": "S 74%"}, {"frequency_cm-1": 222, "symmetry": "A″ (∥ b)", "relative_intensity": 0, "raman_active": true, "kinetic_energy": "S 94%"}, {"frequency_cm-1": 235, "symmetry": "A′ (⊥ b)", "relative_intensity": 37, "raman_active": true, "kinetic_energy": "S 90%"}, {"frequency_cm-1": 245, "symmetry": "A′ (⊥ b)", "relative_intensity": 13, "raman_active": true, "kinetic_energy": "S 87%"}, {"frequency_cm-1": 250, "symmetry": "A′ (⊥ b)", "relative_intensity": 12, "raman_active": true, "kinetic_energy": "S 93%"}, {"frequency_cm-1": 258, "symmetry": "A′ (⊥ b)", "relative_intensity": 8, "raman_active": true, "kinetic_energy": "S 77%, Ge 21%", "motion": "stretches Ge–S"}, {"frequency_cm-1": 307, "symmetry": "A′ (⊥ b)", "relative_intensity": 2, "raman_active": true, "kinetic_energy": "S 78%"}]}, "structure": {"cell": {"a": 4.446, "b": 3.87, "c": 11.003, "beta": 90.12}, "sites": [["Sn", "1a", 0, 0, 0], ["Sn", "1a", 0.2444, 0, 0.4868], ["Sn", "1b", 0.4963, 0.5, 0.7304], ["Ge", "1b", 0.7311, 0.5, 0.2333], ["S", "1a", 0.3857, 0, 0.2534], ["S", "1a", 0.8876, 0, 0.7606], ["S", "1b", 0.3904, 0.5, 0.9632], ["S", "1b", 0.8531, 0.5, 0.4478]], "relaxed_in": "r²SCAN+rVV10", "starting_structure": "a calculated one from the Open Quantum Materials Database"}, "ground_state": {"method": "r²SCAN+rVV10", "program": "dft", "energy_above_hull_meV_per_atom": 15, "magnetic_order": "none"}, "notes_on_the_results": {"notes": ["The Born charges, as means over directions and each element's atoms, are 3.47 for Sn, 2.90 for Ge and −3.33 for S. A line's dipole needn't follow from the mean Born charges, since their principal values run from 1.73 to 3.54 for Ge and from −4.21 to −2.11 for S.", "The remaining notes are on the crystal's structure and ground state.", "At its size, the gap in r²SCAN+rVV10 is typically 20 to 40% too narrow, by our tests, and can be under half the real one."]}, "run_times": {"this_property": ["r²SCAN+rVV10 finite-difference Γ-point phonons with their ground state (8 atoms, 120 k-points): 88 s on 16 vCPUs (AMD EPYC).", "r²SCAN DFPT permittivity and Born charges with their ground state (8 atoms, 120 k-points, further k-points of its own for the field's response): 38 s on 16 vCPUs (AMD EPYC).", "Together these used 34 vCPU-minutes."]}}